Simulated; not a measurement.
{"formula": "LaAlSe2", "space_group": "Pm", "property": "lattice thermal conductivity", "of": {"temperature_K": 300}, "method": {"name": "the phonons' Boltzmann equation with three-phonon, four-phonon and isotope scattering, and wave-like tunnelling between branches, on forces from r²SCAN", "program": "The DFT code, phono3py 4.13 and FourPhonon 1.3, with our own scripts for the force constants", "known_error": "In our test of r²SCAN near 300 K on 44 crystals that are bonded in three dimensions, it lay typically 13% above single crystals' measured values and 50% above polycrystals', and one in ten was off by a factor of 2."}, "notes": ["The crystal is taken as perfectly ordered, and any mixing of its elements on one kind of site, as in a solid solution, would usually lower the conductivity, and greatly if their masses differ widely.", "The conductivity is a mean over directions, for the perfect lattice as it is at 0 K, whether or not that survives to this temperature.", "The force constants were fitted to the forces in 250 randomly displaced supercells, with Born charges found by perturbation theory with r²SCAN.", "The strongest bonds set the cubic forces' share, which says little of a loosely held atom.", "The carriers' medians are weighted by the heat that each mode carries, and that of the free path needn't be the product of the other two. These medians follow whichever modes still carry the heat, so more scattering can raise them.", "Branches are counted from the lowest at each wavevector.", "The phonons' mesh has 3,757 wavevectors, and a listed mode's share of the heat is that of all its equivalent wavevectors together. The modes nearest Γ also stand for the longer waves that the mesh misses, so their shares, and those of the lowest frequencies, depend on the mesh.", "Tunnelling between branches is in the conductivity, and is left out of the shares of the heat and of the medians.", "The grains' walls are taken to scatter every phonon. The values by axis within one grain include tunnelling.", "An element's sites are numbered in the order in which the structure lists them.", "Wavevectors q are in the reciprocal axes of the conventional cell."], "caution": "The crystal's structure or ground state is in some doubt; see the notes after the results.", "structure": {"cell": {"a": 4.287, "b": 4.168, "c": 5.939, "beta": 109.66}, "sites": [["La", "1a", 0, 0, 0], ["Al", "1b", 0.3596, 0.5, 0.424], ["Se", "1a", 0.7109, 0, 0.421], ["Se", "1b", 0.4332, 0.5, 0.8499]], "relaxed_in": "r²SCAN", "starting_structure": "a calculated one from the Alexandria database"}, "values": {"conductivity_W_per_m_K": 5.8, "conductivity_by_axis_W_per_m_K": {"a": 5.0, "b": 6.9, "c": 5.7}, "principal_conductivities_W_per_m_K": [4.9, 5.8, 6.9], "isotopically_pure_conductivity_W_per_m_K": 6.1, "conductivity_in_100_nm_grains_W_per_m_K": 4.2, "conductivity_by_axis_within_one_100_nm_grain_W_per_m_K": {"a": 3.7, "b": 5.0, "c": 3.9}, "frequency_below_which_heat_is_carried_in_100_nm_grains_cm-1": {"50%": 74, "90%": 132}, "percent_of_heat_by_the_lowest_three_branches_in_100_nm_grains": 77, "lattice_thermal_diffusivity_mm2_per_s": 3.7, "isochoric_heat_capacity_MJ_per_m3_K": 1.57, "heat_carriers": {"median_free_path_nm": 29, "median_speed_km_per_s": 2.3, "median_lifetime_ps": 12, "percent_of_heat_capacity_that_carries_half_the_heat": 3.2}, "frequency_below_which_heat_is_carried_cm-1": {"50%": 65, "90%": 117}, "percent_of_heat_by_frequency_cm-1": {"0 to 20": 8, "20 to 40": 15, "40 to 60": 20, "60 to 80": 22, "80 to 100": 17, "100 to 120": 8, "120 to 140": 3, "140 to 160": 2, "over 160": 4}, "percent_of_heat_by_branch": {"1": 28, "2": 28, "3": 26, "4": 4, "5": 4, "6": 2, "7 to 12": 6}, "modes_that_carry_the_most_heat": [{"branch": 3, "at": "q = (0, 1/17, 0)", "equivalent_wavevectors": 2, "frequency_cm-1": 21, "speed_km_per_s": 4.3, "lifetime_ps": 95, "percent_of_heat": 1.3}, {"branch": 3, "at": "q = (0, 1/17, 1/13)", "equivalent_wavevectors": 4, "frequency_cm-1": 31, "speed_km_per_s": 4.6, "lifetime_ps": 45, "percent_of_heat": 1.1}, {"branch": 2, "at": "q = (0, 0, 1/13)", "equivalent_wavevectors": 2, "frequency_cm-1": 13, "speed_km_per_s": 2.9, "lifetime_ps": 200, "percent_of_heat": 1.1}, {"branch": 1, "at": "q = (0, 1/17, 0)", "equivalent_wavevectors": 2, "frequency_cm-1": 13, "speed_km_per_s": 2.8, "lifetime_ps": 180, "percent_of_heat": 1.0}, {"branch": 3, "at": "q = (1/17, 1/17, −1/13)", "equivalent_wavevectors": 4, "frequency_cm-1": 35, "speed_km_per_s": 4.7, "lifetime_ps": 31, "percent_of_heat": 0.8}, {"branch": 3, "at": "q = (1/17, 0, 0)", "equivalent_wavevectors": 2, "frequency_cm-1": 20, "speed_km_per_s": 4.1, "lifetime_ps": 67, "percent_of_heat": 0.8}, {"branch": 3, "at": "q = (0, 0, 1/13)", "equivalent_wavevectors": 2, "frequency_cm-1": 22, "speed_km_per_s": 4.8, "lifetime_ps": 47, "percent_of_heat": 0.7}, {"branch": 3, "at": "q = (1/17, 0, −1/13)", "equivalent_wavevectors": 2, "frequency_cm-1": 25, "speed_km_per_s": 4.6, "lifetime_ps": 44, "percent_of_heat": 0.7}], "heat_capacity_weighted_anharmonic_linewidth_percent_of_frequency": 0.94, "cubic_forces_at_classical_thermal_displacements_percent_of_harmonic": 18, "four_phonon_percent_of_heat_carrying_phonons_scattering": 7, "tunnelling_percent_of_conductivity": 1}, "ground_state": {"method": "r²SCAN", "program": "dft", "energy_above_hull_meV_per_atom": 120, "magnetic_order": "none"}, "notes_on_the_results": {"notes": ["The direction of the lowest principal value lies 4° from the normal to b and c.", "The conductivity would be 9% higher without four-phonon scattering, and 2% lower in the relaxation-time approximation.", "Our own correction for the longest sound waves, which phono3py's mesh samples poorly, gives 6% of the conductivity.", "By the fitted force constants, the lowest optical mode at Γ is 104 cm⁻¹, moving the atoms mostly along a, with 64% of its kinetic energy on Se (46% on Se1 and 18% on Se2), 19% on Al and 17% on La; and the lowest mode of the waves that double the cell, at q = (0, 0, 1/2), is 61 cm⁻¹, moving the atoms mostly along a, with 64% of its kinetic energy on La and 35% on Se (30% on Se2). A mode can be low because its atoms are heavy, so these shares needn't show which atom is held most loosely.", "A separate calculation of its harmonic spectrum, by frozen waves, found no imaginary mode at its own wavevectors.", "The remaining notes are on the crystal's structure and ground state.", "In r²SCAN, a gap as narrow as this crystal's is often half the real one, or less."]}, "run_times": {"this_property": ["Drawing of randomly displaced supercells: 1 s on 4 vCPUs (AMD EPYC).", "r²SCAN single point, 238 runs: from 11 s (16 atoms, 12 k-points) to 66 s (28 atoms, 12 k-points) on 4 vCPUs (Intel Xeon), summing to 2.1 h.", "r²SCAN single point, 16 runs: from 8 s (32 atoms, 12 k-points) to 27 s (32 atoms, 3×3×3 k-mesh) on 16 vCPUs, summing to 4.6 min.", "r²SCAN DFPT permittivity and Born charges with their ground state (4 atoms, 216 k-points, 880-point k-mesh for the density and further k-points of its own for the field's response): 69 s on 16 vCPUs (Intel Xeon).", "phono3py and FourPhonon, phonon Boltzmann transport with three-phonon scattering and randomly sampled four-phonon processes, after a fit of force constants to given forces (4 atoms, 3,757 three-phonon q-points): 6.1 min on 16 vCPUs (AMD EPYC).", "Together these used 12 vCPU-hours."]}}